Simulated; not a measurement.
{"formula": "MgAgGa3", "space_group": "P2_1/m", "property": "plasma frequency and Fermi velocity", "method": {"name": "r²SCAN", "program": "The DFT code and BoltzTraP2 26.3.1", "known_error": "In our tests on 28 metals, its plasma frequencies missed the measured ones by 13% in the median and were mostly too high, most of all in the magnets Fe and FeSn, at 1.7 and 2.6 times the measured."}, "notes": ["BoltzTraP2 interpolated the bands from 6263 irreducible k-points. The sums over the Fermi surface are at 300 K, without spin–orbit coupling. The plasma frequency is Drude's, unscreened. All electrons are taken to have one mean free path λ, which isn't calculated. Correlations that make electrons heavier are left out."], "caution": "The crystal's structure or ground state is in some doubt; see the notes after the results.", "values": {"plasma_frequency_eV": 6.13, "rms_fermi_velocity_1e5_m_per_s": 9.86, "resistivity_times_mean_free_path_1e-16_ohm_m2": 14.0, "lowest_plasma_frequency_eV": 5.53, "highest_plasma_frequency_eV": 6.52, "resistivity_times_mean_free_path_along_best_axis_1e-16_ohm_m2": 12.8, "resistivity_times_mean_free_path_along_worst_axis_1e-16_ohm_m2": 16.3}, "structure": {"cell": {"a": 5.401, "b": 5.404, "c": 6.361, "beta": 103.76}, "sites": [["Mg", "2e", 0.1672, 0.25, 0.1681], ["Ag", "2e", 0.6249, 0.25, 1.0003], ["Ga", "2e", 0.9001, 0.25, 0.7065], ["Ga", "4f", 0.3219, 0.0093, 0.6329]], "relaxed_in": "r²SCAN", "starting_structure": "a calculated one from the Alexandria database"}, "ground_state": {"method": "r²SCAN", "program": "dft", "energy_above_hull_meV_per_atom": 53, "magnetic_order": "none"}, "notes_on_the_results": {"notes": ["The plasma frequency is 6.52 eV normal to the bc plane, 6.30 along b and 5.53 along c, with a root mean square of 6.13. On their own k-mesh, these sums have 0.27 states per eV and atom at the Fermi level.", "The resistivity times λ is 12.8 × 10⁻¹⁶ Ω m² at 3° from the normal to the bc plane, 13.3 along b and 16.3 at 3° from c, with a harmonic mean of 14.0.", "The remaining notes are on the crystal's structure and ground state.", "The crystal's relaxation moved far from the starting structure."]}, "run_times": {"this_property": ["r²SCAN single point with band energies, 13 runs (10 atoms, 240 k-points): from 11 s (bands at 124 k-points) to 42 s (bands at 1,565 k-points) on 16 vCPUs (AMD EPYC), summing to 5.4 min.", "BoltzTraP2, band interpolation and Boltzmann transport, 4 runs (10 atoms): from 11 s (6 bands, 124 irreducible k-points) to 34 s (7 bands, 2,312 irreducible k-points) on 4 vCPUs (Intel Xeon), summing to 73 s.", "BoltzTraP2, band interpolation and Boltzmann transport (10 atoms, 7 bands, 6,263 irreducible k-points): 2.1 min on 32 vCPUs (AMD EPYC).", "Together these used 2.6 vCPU-hours."]}}